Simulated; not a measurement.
{"fragment": "H2", "formula": "H2", "face": "CsCl-type RuSi(110)", "about": "Part of a network of reactions for the thermal atomic layer deposition of RuSi on itself. The slab was cut from the crystal at rev-vdW-DF2's lattice (a = 2.931 Å), and is 6.3 Å thick, with its lowest 50% of atoms held and Ru and Si outermost. In rev-vdW-DF2 it had the lowest surface energy of 8 endings of 5 low-index faces that aren't polar, each in its smallest cell, at chemical potentials midway between those of the film's equilibria with its two neighbouring solids. In rev-vdW-DF2's tests of this slab with Cl, CO and an adatom, a finer k-mesh than the energies' moved an energy of adsorption by up to 0.03 eV (1.5%), a wider cell (where the site was the same) by 0.02 eV (1.1%), and more held layers by 0.04 eV (2.2%), where the percentages are of those energies' mean size. The film is taken to be this form of the crystal, though it may grow in another, or be amorphous.", "method": "Plane-wave PAW DFT. rev-vdW-DF2 made the structures and vibrations, from starts that learned potentials proposed, and r²SCAN+rVV10, optB88-vdW and RPBE are single points on those structures. optB88-vdW is close kin to rev-vdW-DF2, so their agreement shows little, and RPBE has no dispersion, so it binds large fragments too weakly. A star marks what is adsorbed. Each fragment is alone in its cell on a clean face, where a film that grows is crowded and rough. Energies are electronic, with no zero-point energy unless they say so. The slab is Ru32Si32, with its lowest 32 atoms held, in a cell of 0.97 nm² by 20 Å, with a dipole correction. Its k-mesh is 2×2 shifted for structures and 3×3 for energies, which are extrapolated from a Gaussian smearing of 0.2 eV. Each energy had a search for lower electronic states. rev-vdW-DF2's also tested for a magnet, and the other methods have spin only where it found one. Free molecules and solids were relaxed in rev-vdW-DF2 too, in cells and meshes of their own, and each method has one cutoff for them and the slab. Atoms count as bonded within 1.22 times the sum of their covalent radii plus 0.1 Å, and hollows of different stacking aren't told apart. Wavenumbers are with the slab held still, so by the reduced mass the stretch of a bond to one of its atoms is too low, by up to about half where that atom is much the lighter.", "search": "The learned potential PET-MAD relaxed 40 starts, which were made by bringing the free molecule down onto the face, and as that could put its centre on the slab, 24 more that were docked. It then tried 16 changes to the lowest. Another learned potential relaxed 48 more starts. DFT relaxed 2 of the proposed structures.", "known_errors": ["Against 9 binding energies of H, O and small molecules on Ru, Rh and Ir, derived from measurements, the mean absolute error was 0.33 eV (29% of the mean size) in rev-vdW-DF2, 0.49 (43%) in r²SCAN+rVV10, 0.33 (29%) in optB88-vdW and 0.29 (25%) in RPBE. In rev-vdW-DF2, all of them were too strong. RPBE's error is mostly that of NH₃ and two alkanes, which it binds too weakly or not at all. In rev-vdW-DF2, 7 differences between them of over 0.2 eV (0.61 on average) were 25% off, and 100% had the right sign. So rev-vdW-DF2 missed our pass mark (0.2 eV and 25%, with differences under 50% off and 85% right in sign). Trends between faces are barely tested. No measured case had a halogen, a precursor or a large ligand, or was on Mo or a compound.", "A random 75 early fragments were searched again, about three times as hard and from another seed. In rev-vdW-DF2 that found a state over 0.1 eV lower (3% of a mean formation energy) in 6 of them, by at most 0.8 eV. The larger ones among them had had about 50 to 65 starts on PET-MAD, where later ones have 112."], "adsorption_energy_eV": {"reaction": "H2(g) → H2*", "rev-vdW-DF2": -0.35, "r²SCAN+rVV10": -0.48, "optB88-vdW": -0.26, "RPBE": -0.13, "range": "0.35 eV, 115% of their mean size (0.22 eV without RPBE)", "signs": "agree"}, "desorption": {"about": "Whole, by detailed balance with an ideal gas, assuming that every collision sticks with no barrier, on 15 sites a nm². It may react sooner. The adsorbate's atoms vibrate harmonically on a rigid slab, with imaginary modes and those under 50 cm⁻¹ raised to that, which understates the entropy of what is loosely bound.", "°C": [200, 300, 400], "rev-vdW-DF2_zero_point_change_on_adsorbing_eV": 0.11, "free_energy_of_adsorption_at_10_Pa_eV": {"rev-vdW-DF2": [0.64, 0.84, 1.03], "r²SCAN+rVV10": [0.5, 0.7, 0.9], "optB88-vdW": [0.72, 0.92, 1.12]}, "log10_rate_constant_per_s": {"rev-vdW-DF2": [11.6, 12.1, 12.4], "r²SCAN+rVV10": [10.1, 10.9, 11.4], "optB88-vdW": [12.5, 12.8, 13.1], "range": [2.4, 1.9, 1.7]}, "unbound_at_this_structure_or_too_weakly_bound_for_a_rate_in": ["RPBE"]}, "in_rev-vdW-DF2": {"bonded": "H to 1 Ru (×2)", "bonds_to_the_slab_Å": {"H1–Ru(s)": [1.75], "H2–Ru(s)": [1.75]}, "own_bonds_Å": {"H1–H2": 0.89}, "bader_charge_e": -0.02, "bader_charges_e": {"H1": -0.01, "H2": -0.01}, "work_function_eV": {"clean": 5.14, "with_it": 4.87}, "d_band_centre_of_the_bonded_atoms_when_clean_eV": -1.33, "largest_move_of_a_slab_atom_Å": 0.15, "wavenumbers_cm-1": "215 356 418 906 1655 2519", "structure_Å": "H1 0.00 0.00 1.70; H2 -0.73 0.51 1.70; Ru(s) -0.37 0.25 0.01"}, "run_times": ["a search for a fragment's poses with the learned potential PET-MAD (66 atoms): 206 s on 16 vCPUs (AMD EPYC).", "relaxations with a learned potential, and not DFT (66 atoms): 4 s on one shared H100.", "rev-vdW-DF2 relaxation of a slab, 3 runs (64 to 66 atoms): 22 to 60 s each on 16 vCPUs (AMD EPYC).", "rev-vdW-DF2 single point on a slab, with a search for lower electronic states, 3 runs (64 to 66 atoms): 17 to 222 s each on 16 vCPUs (AMD EPYC).", "r²SCAN+rVV10 single point on a slab, with a search for lower electronic states, 2 runs (64 to 66 atoms): 79 to 117 s each on 16 vCPUs (AMD EPYC, Intel Xeon).", "optB88-vdW single point on a slab, with a search for lower electronic states, 2 runs (64 to 66 atoms): 28 to 34 s each on 16 vCPUs (AMD EPYC).", "RPBE single point on a slab, with a search for lower electronic states, 2 runs (64 to 66 atoms): 24 to 25 s each on 16 vCPUs (AMD EPYC).", "rev-vdW-DF2 force constants of an adsorbate by finite differences in the DFT code (66 atoms): 115 s on 16 vCPUs (AMD EPYC)."]}